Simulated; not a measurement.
{"material": "amorphous Sb₅₀Se₅₀", "family": "infrared chalcogenide glasses", "design": {"base": "Se", "second": "Sb", "second_percent": 50, "third": null, "third_percent": 0, "fourth": null, "fourth_percent": 0}, "nominal_atomic_percent": {"Sb": 50.0, "Se": 50.0}, "method": "One cell of this glass, which learned potentials quenched from the melt and DFT then relaxed. One cell's values scatter about the glass's. The melts were cooled under a load, which was chosen to bring six trial glasses near their measured densities. So fast a quench leaves more disorder than a real glass has, and the composition may really crystallise or unmix. VASP then calculated the cells in r²SCAN+rVV10 at one k-point, without spin. A cell counts as relaxed if no force is over 0.15 eV/Å. A learned potential proposes how the ions follow a strain or a field, and directions in which it slides are pinned. That can leave one cell's modulus a fifth too high. The moduli are Voigt's averages, an upper bound. Neighbours are counted within 0.4 Å of the sum of their covalent radii but not across four-membered rings, and their means are over the atoms. The mean bond length averages each kind of bond's median. The formation energy is from the elements' crystals and molecules, whose runs had their own cutoff and k-meshes, with no correction. The electrons' responses are plain r²SCAN's. The spectrum is of independent electrons on a finer mesh, with the empty bands raised by HSE06's shift. Tauc's line is fitted where α is 100,000 to 400,000 per cm. The index is at 1550 nm, from that spectrum alone. The index leaves out the defects' absorption, below the Tauc gap or under 0.25 eV in r²SCAN. A nearly gapless cell's index can be a fifth from the others'.", "check_against_measurements": {"summary": "Against measurements on chalcogenide films and glasses, this method's mean error, and its root-mean-square error in a change, were: density 3% low and 4% (32 cases, and 1 with no value); Young's modulus 14% low and 20% (32 cases); index 7% high and 11% (18 cases); dielectric constant κ 4% high and 24% (8 cases, and 2 with no value); Tauc gap 22% low and 29% (27 cases). Over amorphous materials of all sorts, they were 1% high and 2% for 50 bond lengths, and 1% high and 13% for 53 coordination numbers. Between like materials the Tauc gap did no better than predicting no change. There were too few cases to judge dielectric constant κ. No formation energy or thermal conductivity was compared.", "properties": {"density": {"bar": "met", "least_change_taken_as_resolved": "10%"}, "Young's modulus": {"bar": "missed, with an error in a change of 20%, against a bar of 13% and 44% for predicting no change", "least_change_taken_as_resolved": "22%"}, "refractive index": {"bar": "missed, with an error in a change of 11%, against a bar of 3.5% and 22% for predicting no change", "least_change_taken_as_resolved": "13%"}, "mean bond length": {"bar": "missed, with an error in a change of 2.7% among films, against a bar of 2% and 22% for predicting no change", "least_change_taken_as_resolved": "4%"}, "mean coordination number": {"bar": "missed, with an error in a change of 13% (15% among films), against a bar of 10% and 69% for predicting no change", "least_change_taken_as_resolved": "17%"}}, "failed": {"Tauc gap, between like materials": "an error in a change of 29%, against a bar of 9% and 24% for predicting no change"}}, "atoms_in_the_cell": {"Sb": 50, "Se": 50}, "density_g_per_cm3": 5.366, "youngs_modulus_gpa": 19.188, "mean_coordination": 2.66, "mean_bond_length_angstrom": 2.692, "formation_energy_ev_per_atom": -0.121, "static_dielectric_constant": 27.444, "refractive_index": 3.927, "tauc_gap_ev": 0.943, "bulk_modulus_gpa": 18.033, "shear_modulus_gpa": 7.254, "electronic_dielectric_constant": 13.843, "hse06_gap_between_levels_at_gamma_ev": 0.965, "failures": [], "structure_from_the_learned_potential": {"cubic_cell_side_angstrom": 14.409, "positions_angstrom": {"Sb": [[14.02, 0.266, 14.231], [13.689, 10.345, 12.726], [1.206, 6.686, 5.226], [9.77, 2.435, 3.087], [4.118, 2.033, 10.8], [12.961, 3.572, 6.587], [5.338, 5.308, 4.825], [4.433, 9.125, 10.154], [2.722, 9.531, 7.825], [10.798, 10.736, 9.969], [13.377, 6.529, 1.429], [7.066, 2.052, 6.469], [6.481, 7.681, 8.743], [0.264, 11.922, 0.611], [8.771, 12.036, 13.893], [8.29, 11.292, 3.406], [1.466, 13.796, 11.291], [5.327, 4.477, 9.756], [6.917, 4.72, 12.189], [4.785, 13.267, 7.466], [3.109, 0.344, 4.753], [9.511, 5.322, 3.579], [4.972, 6.483, 13.511], [10.896, 8.405, 11.646], [5.267, 0.105, 1.308], [10.28, 8.346, 5.206], [0.695, 6.541, 11.58], [9.662, 2.16, 9.15], [13.556, 11.059, 5.686], [3.121, 7.148, 1.881], [4.165, 11.525, 13.309], [7.988, 7.48, 11.25], [5.143, 2.624, 13.457], [1.316, 2.332, 8.671], [0.664, 3.288, 2.813], [11.613, 3.447, 0.411], [7.586, 13.453, 10.407], [7.709, 10.058, 7.687], [9.758, 5.049, 9.404], [3.542, 6.546, 11.059], [10.485, 13.902, 5.818], [11.521, 13.976, 2.46], [13.157, 13.586, 8.503], [6.961, 10.271, 1.023], [5.778, 3.706, 2.466], [10.351, 9.434, 2.467], [7.908, 5.21, 1.157], [13.043, 7.075, 8.44], [12.198, 2.762, 12.036], [3.569, 10.899, 3.447]], "Se": [[10.493, 2.105, 5.84], [1.358, 8.553, 3.347], [7.869, 5.191, 5.599], [2.098, 11.229, 11.66], [9.88, 1.68, 11.665], [7.23, 1.773, 3.583], [1.146, 2.074, 5.293], [3.137, 10.092, 0.869], [13.623, 11.009, 8.295], [3.241, 13.743, 14.26], [1.714, 14.044, 8.673], [7.042, 2.129, 9.348], [11.685, 5.165, 11.115], [11.348, 9.764, 13.814], [14.021, 0.71, 2.386], [10.437, 13.446, 8.399], [3.476, 1.608, 2.531], [4.844, 10.811, 6.582], [6.367, 8.785, 12.747], [1.622, 2.809, 11.205], [5.407, 12.783, 3.325], [1.678, 12.612, 3.785], [11.038, 5.327, 7.106], [10.969, 10.891, 5.361], [11.063, 6.001, 0.342], [7.182, 13.753, 6.645], [3.376, 7.327, 6.702], [8.56, 8.239, 0.959], [0.528, 8.146, 13.646], [0.385, 5.191, 7.889], [8.913, 2.846, 0.438], [0.522, 8.439, 9.817], [5.404, 7.464, 3.055], [8.788, 13.408, 1.759], [0.052, 4.557, 0.18], [2.706, 5.045, 3.473], [13.15, 4.866, 3.693], [12.673, 11.604, 2.249], [13.436, 8.177, 6.108], [5.148, 12.702, 10.004], [13.305, 13.429, 11.281], [13.101, 13.783, 5.58], [7.036, 13.791, 12.943], [8.323, 10.961, 10.88], [3.289, 4.211, 14.1], [4.602, 2.614, 6.328], [13.06, 2.182, 8.83], [10.079, 8.876, 8.305], [7.711, 8.945, 5.285], [11.436, 0.048, 14.316]]}}, "structure_relaxed_by_dft": {"cubic_cell_side_angstrom": 14.591, "positions_angstrom": {"Sb": [[14.203, 14.325, 0.072], [14.057, 10.319, 13.0], [1.334, 6.703, 5.284], [9.89, 2.585, 3.064], [4.21, 2.064, 10.745], [13.277, 3.634, 6.74], [5.535, 5.549, 4.85], [4.514, 9.218, 10.393], [2.671, 9.397, 8.15], [11.017, 10.674, 9.958], [13.67, 6.456, 1.354], [7.195, 2.273, 6.433], [6.64, 8.008, 8.908], [14.525, 11.488, 1.115], [8.647, 12.179, 14.425], [8.258, 11.265, 3.803], [1.166, 13.958, 11.52], [5.556, 4.471, 9.775], [7.062, 4.676, 12.294], [5.017, 13.62, 7.547], [3.079, 0.517, 4.756], [9.809, 5.486, 3.618], [5.04, 6.402, 13.604], [11.181, 8.409, 11.761], [5.228, 0.253, 1.204], [10.558, 8.436, 5.982], [0.865, 6.622, 11.587], [9.788, 2.129, 9.252], [13.534, 11.178, 5.688], [3.235, 7.336, 2.02], [4.099, 11.831, 13.512], [8.148, 7.571, 11.43], [5.274, 2.572, 13.413], [1.407, 2.251, 8.835], [0.751, 3.214, 2.584], [11.77, 3.518, 0.347], [7.902, 13.513, 10.658], [7.367, 10.507, 7.638], [9.88, 5.006, 9.58], [3.717, 6.538, 11.08], [10.627, 14.157, 5.861], [11.187, 14.238, 2.348], [13.317, 13.687, 8.565], [6.828, 10.458, 1.382], [5.968, 3.996, 2.454], [10.353, 9.55, 2.779], [8.089, 5.534, 1.283], [13.201, 7.055, 8.538], [12.207, 2.688, 12.176], [3.441, 11.221, 3.421]], "Se": [[10.719, 2.153, 5.776], [1.408, 8.655, 3.471], [8.132, 5.478, 5.585], [2.224, 11.533, 11.706], [9.862, 1.672, 11.791], [7.35, 2.023, 3.552], [1.139, 2.228, 5.176], [2.787, 10.53, 0.867], [13.937, 11.152, 8.255], [3.192, 14.114, 14.308], [1.745, 14.197, 8.965], [7.166, 2.092, 9.311], [11.718, 5.143, 11.35], [11.683, 9.741, 13.919], [14.077, 0.808, 2.392], [10.62, 13.607, 8.443], [3.567, 1.766, 2.54], [4.998, 11.164, 6.603], [6.54, 8.694, 13.048], [1.783, 2.851, 11.347], [5.385, 12.949, 3.07], [1.584, 12.94, 3.896], [11.27, 5.306, 7.313], [10.937, 10.991, 5.87], [11.294, 6.089, 0.343], [7.269, 14.178, 6.416], [3.446, 7.306, 6.852], [8.836, 8.808, 0.842], [0.895, 8.157, 13.689], [0.452, 5.25, 8.037], [8.988, 3.177, 0.445], [0.619, 8.573, 9.83], [5.545, 7.748, 3.109], [8.654, 13.723, 1.962], [14.543, 4.462, 14.566], [2.842, 5.206, 3.55], [13.474, 4.837, 3.537], [12.038, 11.635, 2.298], [13.435, 8.162, 6.174], [5.53, 12.686, 9.952], [13.249, 13.271, 11.278], [13.213, 13.871, 5.585], [7.051, 13.827, 13.133], [8.738, 11.099, 11.19], [3.407, 4.101, 14.166], [4.722, 2.845, 6.257], [13.304, 2.186, 8.918], [10.099, 8.57, 8.568], [7.796, 9.091, 5.453], [11.592, 14.455, 14.386]]}}, "run_times": ["melt and quench on a learned NEP in LAMMPS, and an anneal on PET-MAD-S 1.6, 6 runs (100 atoms): 675 to 1,226 s each on 4 vCPUs (AMD EPYC, Intel Xeon).", "r²SCAN+rVV10 relaxation in VASP, 5 runs (100 atoms): 433 to 1,209 s each on 16 vCPUs (AMD EPYC, Intel Xeon).", "r²SCAN response to a field in VASP, 2 runs (100 atoms): 1,464 to 2,997 s each on 16 vCPUs (AMD EPYC, Intel Xeon).", "r²SCAN+rVV10 force constants in VASP, 2 runs (100 atoms): 423 to 739 s each on 16 vCPUs (AMD EPYC, Intel Xeon).", "r²SCAN+rVV10 elastic constants in VASP, 5 runs (100 atoms): 713 to 1,429 s each on 16 vCPUs (AMD EPYC, Intel Xeon).", "HSE06 levels in VASP, 3 runs (100 atoms): 148 to 236 s each on 16 vCPUs (AMD EPYC, Intel Xeon).", "r²SCAN optical spectrum in VASP, 3 runs (100 atoms): 549 to 749 s each on 16 vCPUs (AMD EPYC, Intel Xeon).", "r²SCAN response to a field in VASP, with no result: 5,948 s on 16 vCPUs (AMD EPYC)."]}